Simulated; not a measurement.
{"formula": "Fe6BC", "space_group": "Pmc2_1", "property": "plasma frequency and Fermi velocity", "method": {"name": "r²SCAN", "program": "The DFT code and BoltzTraP2 26.3.1", "known_error": "In our tests on 28 metals, its plasma frequencies missed the measured ones by 13% in the median and were mostly too high, most of all in the magnets Fe and FeSn, at 1.7 and 2.6 times the measured."}, "notes": ["BoltzTraP2 interpolated the bands from 576 irreducible k-points. The sums over the Fermi surface are at 300 K, without spin–orbit coupling. The plasma frequency is Drude's, unscreened. All electrons are taken to have one mean free path λ, which isn't calculated. Correlations that make electrons heavier are left out.", "These are the figures of the magnetic order that is given, and can change much with that order.", "The remaining notes are on the crystal's structure and ground state.", "r²SCAN puts the magnetic metals Cr, Fe and Co too low in energy beside many of their compounds, so one that has been made can seem unstable, most of all where that element is among its competing phases.", "r²SCAN can give a metal moments that are too large, or that the real one lacks, and can choose the wrong order."], "structure": {"cell": {"a": 6.602, "b": 4.418, "c": 5.339}, "sites": [["Fe", "2a", 0, 0.137, 0], ["Fe", "2b", 0.5, 0.4005, 0.0521], ["Fe", "4c", 0.1974, 0.401, 0.3423], ["Fe", "4c", 0.3124, 0.0916, 0.6908], ["B", "2a", 0, 0.3231, 0.6333], ["C", "2b", 0.5, 0.1839, 0.395]], "relaxed_in": "r²SCAN", "starting_structure": "a calculated one from the Materials Project"}, "values": {"plasma_frequency_eV": 2.72, "rms_fermi_velocity_1e5_m_per_s": 2.23, "resistivity_times_mean_free_path_1e-16_ohm_m2": 18.9, "lowest_plasma_frequency_eV": 2.46, "highest_plasma_frequency_eV": 2.93, "resistivity_times_mean_free_path_along_best_axis_1e-16_ohm_m2": 18.3, "resistivity_times_mean_free_path_along_worst_axis_1e-16_ohm_m2": 19.8, "spin_polarisation_of_current_percent": 61}, "ground_state": {"method": "r²SCAN", "program": "dft", "energy_above_hull_meV_per_atom": 97, "magnetic_order": "ferromagnetic"}, "notes_on_the_results": {"notes": ["The plasma frequency is 2.93 eV along b, 2.75 along a and 2.46 along c, with a root mean square of 2.72.", "The resistivity times λ is 18.3 × 10⁻¹⁶ Ω m² along b, 18.6 along a and 19.8 along c, with a harmonic mean of 18.9.", "The mean plasma frequency is 2.44 eV for the majority spin and 1.20 eV for the minority spin, which add in squares. In these sums the two spins have 0.14 and 0.41 states per eV and atom, with root-mean-square velocities of 4.00 and 1.14 × 10⁵ m/s. With one relaxation time, the current's spin polarisation is 61%, in favour of the majority spin."]}, "run_times": {"this_property": ["r²SCAN single point with band energies, 8 runs (16 atoms, 560 k-points, spin-polarised): from 44 s to 62 s (both of those: bands at 160 k-points) on 16 vCPUs, summing to 7.2 min.", "BoltzTraP2, band interpolation and Boltzmann transport, 3 runs (16 atoms, 17 bands): from 5 s (96 irreducible k-points) to 6 s (576 irreducible k-points) on 4 vCPUs (Intel Xeon), summing to 16 s.", "Together these used 1.9 vCPU-hours."]}}